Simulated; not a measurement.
{"step": "TaCp(NH)(CO)* → TaCp(NH)* + CO*", "abbreviations": {"Cp": "cyclopentadienyl, C5H5"}, "face": "ε-TaN(10-11)", "about": "Part of a network of reactions for the thermal atomic layer deposition of TaN on itself. The slab was cut from the crystal at rev-vdW-DF2's lattice (a = 5.210, c = 2.913 Å), and is 9.2 Å thick, with its lowest 58% of atoms held and N outermost. In rev-vdW-DF2 it had the lowest surface energy of 12 endings with the film's own formula, of 4 low-index faces that aren't polar, each in its smallest cell. In rev-vdW-DF2's tests of this slab with Cl, CO and an adatom, a finer k-mesh than the energies' moved an energy of adsorption by up to 0.02 eV (0.7%), a wider cell (where the site was the same) by 0.006 eV (0.3%), and more held layers by 0.03 eV (1.1%), where the percentages are of those energies' mean size. Vibrations are taken on a rigid slab, so by the reduced mass the stretch of a bond to one of its N, other than H's, can be a quarter or more too low. The film is taken to be this form of the crystal, though it may grow in another, or be amorphous.", "method": "Plane-wave PAW DFT in our DFT code. rev-vdW-DF2 made the structures and vibrations, from starts that learned potentials proposed, and r²SCAN+rVV10, optB88-vdW and RPBE are single points on those structures. optB88-vdW is close kin to rev-vdW-DF2, so their agreement shows little, and RPBE has no dispersion, so it binds large fragments too weakly. A star marks what is adsorbed. Each fragment is alone in its cell on a clean face, where a film that grows is crowded and rough. Energies are electronic, with no zero-point energy unless they say so. The slab is Ta48N48, with its lowest 56 atoms held, in a cell of 1.12 nm² by 25 Å, with a dipole correction. Its k-mesh is 2×2 shifted for structures and 3×3 shifted for energies, which are extrapolated from a Gaussian smearing of 0.2 eV. Each energy had a search for lower electronic states. rev-vdW-DF2's also tested for a magnet, and the other methods have spin only where it found one. Wavenumbers are with the slab held still, so by the reduced mass the stretch of a bond to one of its atoms is too low, by up to about half where that atom is much the lighter. Reactants and products are each at their lowest found, and apart, from runs that aren't among those timed here. Atoms count as bonded within 1.22 times the sum of their covalent radii plus 0.1 Å, and hollows of different stacking aren't told apart.", "search": "The learned potential PET-MAD began 18 scans and 40 guesses with the bonds half made, and refined the lowest, which it also tried at 24 other places. Another learned potential climbed from 32 copies of the lowest tops. DFT tried 3 of the lowest paths, and a lower one may exist. Moves between sites and conformers are taken to be faster than the step. One calculator jumped between all these structures, which is the likely cause of any warning on its trajectory's energy.", "known_errors": ["Against 15 barriers of small molecules on Ru, Rh, Ir and NiAl, derived from measurements (three are those of functionals that match molecular beams, one of them RPBE), the mean absolute error was 0.41 eV (46% of the mean size) in rev-vdW-DF2, 0.50 (55%) in r²SCAN+rVV10, 0.35 (39%) in optB88-vdW and 0.16 (18%) in RPBE. On average rev-vdW-DF2 put the 7 from the gas 0.56 eV (77%) too low, the 5 splittings on the surface 0.29 eV (31%) too low and the 3 recombinations 0.28 eV (22%) too high. In rev-vdW-DF2, 29 differences between them of over 0.2 eV (0.87 on average) were 58% off, and 86% had the right sign. So rev-vdW-DF2 missed our pass mark (0.2 eV and 25%, with differences under 50% off and 85% right in sign). RPBE met it. Trends between faces are barely tested. No measured case had a halogen, a precursor or a large ligand, or was on Mo or a silicide.", "In all 26 whole reactions that were checked against tabulated enthalpies (of metal halides, carbonyls and RuO₄), all four methods put the way from the gaseous precursor to the film too far uphill, by a mean 1.6 to 1.9 eV a molecule (47% to 57% of the mean size). Their spread doesn't show this error, and how it's shared among the steps is unknown.", "A random 162 steps were searched again on PET-MAD alone, about three times as hard and from another seed. In rev-vdW-DF2 its top was over 0.1 eV lower (about 14% of a typical barrier) in 24, and that much higher in 11. Only 10 of the lower ones were converged saddles that lead to the products, and those were at most 0.5 eV lower.", "As a test of the program alone, VASP made r²SCAN+rVV10 single points on the same structures for 1099 steps of smaller fragments without spin. Its barriers differed from our DFT code's by a mean 0.004 eV (0.6% of their mean size), and by at most 0.03."], "outcome": "The top is a saddle that was converged on DFT's forces, with a negative curvature along its mode. DFT relaxations from its two sides gave the structures before and after it. Those could stop at 0.05 eV/Å, so either may be a shelf and no true minimum.", "top_above_the_reactants_eV": {"rev-vdW-DF2": 1.13, "r²SCAN+rVV10": 1.27, "optB88-vdW": 1.07, "RPBE": 1.06, "range": "0.21 eV, 19% of their mean size (0.20 eV without RPBE)"}, "reaction_energy_eV": {"rev-vdW-DF2": 0.47, "r²SCAN+rVV10": 0.53, "optB88-vdW": 0.48, "RPBE": 0.59, "range": "0.12 eV, 23% of their mean size (0.06 eV without RPBE)", "signs": "agree"}, "rates": {"about": "By transition-state theory, at kT/h over the highest in free energy of the top and the two sides, with no tunnelling, diffusion or count of equivalent paths. Where two fragments meet, a constant is per site, and is to be multiplied by both coverages. The adsorbate's atoms vibrate harmonically on a rigid slab, with imaginary modes and those under 50 cm⁻¹ raised to that, which understates the entropy of what is loosely bound.", "°C": [200, 300, 400], "forward": {"rev-vdW-DF2_zero_point_change_to_the_top_eV": -0.06, "rev-vdW-DF2_prefactor_over_the_top_at_300_°C_per_s": "1.4e+13", "log10_rate_constant_per_s": {"rev-vdW-DF2": [1.8, 3.8, 5.2], "r²SCAN+rVV10": [0.2, 2.5, 4.2], "optB88-vdW": [2.3, 4.3, 5.7], "RPBE": [2.4, 4.4, 5.7], "range": [2.2, 1.9, 1.5], "range_without_RPBE": [2.1, 1.8, 1.5]}}, "backward": {"rev-vdW-DF2_zero_point_change_to_the_top_eV": 0.02, "rev-vdW-DF2_prefactor_over_the_top_at_300_°C_per_s": "1.4e+13", "log10_rate_constant_per_s": {"rev-vdW-DF2": [5.9, 7.2, 8.1], "r²SCAN+rVV10": [5.0, 6.5, 7.5], "optB88-vdW": [6.6, 7.8, 8.6], "RPBE": [7.8, 8.8, 9.5], "range": [2.8, 2.3, 2.0], "range_without_RPBE": [1.6, 1.3, 1.1]}}}, "in_rev-vdW-DF2": {"apart": {"TaCp(NH)(CO)*": "Ta to 2 N and 4 Ta; C to 2 Ta; O to 1 Ta; N to 2 Ta", "TaCp(NH)*": "Ta to 2 N and 4 Ta; C to 1 Ta; N to 2 Ta", "CO*": "C to 3 Ta; O to 2 Ta"}, "along_the_path": {"before": {"eV_against_the_top_on_the_structures_mesh": -0.96, "parting_Ta1–C12_Å": 2.1, "bonded": "Ta to 2 N and 3 Ta; C to 2 Ta; O to 1 Ta; N to 1 Ta"}, "top": {"eV_against_the_top_on_the_structures_mesh": 0.0, "parting_Ta1–C12_Å": 3.34, "bonded": "Ta to 2 N and 4 Ta; C to 3 Ta; O to 1 Ta; N to 2 Ta"}, "after": {"eV_against_the_top_on_the_structures_mesh": -0.35, "parting_Ta1–C12_Å": 4.16, "bonded": "Ta to 2 N and 4 Ta; C to 2 Ta; O to 1 Ta; N to 2 Ta"}}, "at_the_top": {"bonds_to_the_slab_Å": {"Ta1–N(s)": [2.03, 2.12], "Ta1–Ta(s)": [2.95, 2.95, 3.04, 3.62], "C12–Ta(s)": [2.12, 2.28, 2.47], "O13–Ta(s)": [2.14], "N14–Ta(s)": [2.26, 2.27]}, "own_bonds_Å": {"Ta1–C2": 2.4, "Ta1–C4": 2.44, "C2–C4": 1.42, "Ta1–C6": 2.46, "C4–C6": 1.42, "Ta1–C8": 2.45, "C6–C8": 1.42, "Ta1–C10": 2.4, "C2–C10": 1.43, "C8–C10": 1.43, "C12–O13": 1.32, "Ta1–N14": 2.02}, "bader_charge_e": -0.86, "bader_charges_e": {"Ta1": 1.93, "C2": -0.16, "C4": -0.16, "C6": -0.13, "C8": -0.17, "C10": -0.18, "C12": -0.24, "O13": -1.08, "N14": -1.42}, "work_function_eV": {"clean": 4.28, "with_it": 3.79}, "d_band_centre_of_the_bonded_atoms_when_clean_eV": 0.92, "largest_move_of_a_slab_atom_Å": 0.18, "wavenumbers_cm-1": "188i 49 68 78 112 148 151 200 251 285 295 305 312 367 410 554 559 597 599 683 744 794 804 824 827 831 892 899 996 999 1043 1052 1110 1171 1240 1340 1353 1412 1415 3126 3132 3143 3146 3168 3432", "structure_Å": "Ta1 0.00 0.00 1.11; C2 -1.24 0.54 3.09; H3 -2.32 0.40 3.08; C4 -0.26 -0.40 3.51; H5 -0.45 -1.41 3.86; C6 1.02 0.20 3.34; H7 1.98 -0.27 3.54; C8 0.84 1.52 2.84; H9 1.63 2.23 2.61; C10 -0.57 1.73 2.67; H11 -1.05 2.63 2.31; C12 -3.11 1.08 0.53; O13 -3.29 2.00 1.45; N14 1.51 -1.31 0.80; H15 2.04 -1.87 1.47; Ta(s) -1.80 0.37 -1.20; Ta(s) 0.31 -2.33 -0.82; Ta(s) 0.20 3.02 -0.87; N(s) 0.29 0.98 -0.75; Ta(s) 2.45 0.31 -0.49; N(s) -1.25 -1.29 0.17; Ta(s) -5.07 0.37 -0.79; Ta(s) -3.06 2.95 -0.46"}}, "run_times": ["a search for a fragment's poses with the learned potential PET-MAD (111 atoms): 1,111 s on 16 vCPUs (AMD EPYC).", "a search for a step's saddles with the learned potential PET-MAD (111 atoms): 1,451 s on 16 vCPUs (AMD EPYC).", "rev-vdW-DF2 search for a saddle and its ends in our DFT code, with the learned potential PET-MAD choosing the steps, 2 runs (111 atoms): 1,732 to 3,116 s each on 16 vCPUs (AMD EPYC, Intel Xeon).", "rev-vdW-DF2 relaxation of a slab in our DFT code (96 atoms): 72 s on 16 vCPUs (AMD EPYC).", "rev-vdW-DF2 single point on a slab in our DFT code, with a search for lower electronic states, 3 runs (96 to 111 atoms): 51 to 1,028 s each on 16 vCPUs (AMD EPYC, Intel Xeon).", "r²SCAN+rVV10 single point on a slab in our DFT code, with a search for lower electronic states, 2 runs (96 to 111 atoms): 315 to 514 s each on 16 vCPUs (AMD EPYC, Intel Xeon).", "optB88-vdW single point on a slab in our DFT code, with a search for lower electronic states, 2 runs (96 to 111 atoms): 78 to 155 s each on 16 vCPUs (AMD EPYC).", "RPBE single point on a slab in our DFT code, with a search for lower electronic states, 2 runs (96 to 111 atoms): 139 to 153 s each on 16 vCPUs (Intel Xeon).", "searches for saddles and their ends with a learned potential, and not DFT (111 atoms): 21 s on one shared H100.", "rev-vdW-DF2 force constants of an adsorbate by finite differences in our DFT code, 3 runs (111 atoms): 1,065 to 1,257 s each on 16 vCPUs (AMD EPYC)."]}